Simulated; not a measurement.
{"formula": "Ti2Ni4Cu3", "space_group": "P-3m1", "property": "electric field gradients and quadrupole couplings", "method": {"name": "r²SCAN", "program": "our DFT code", "known_error": "In our tests on 74 crystals, 83 quadrupole couplings of various elements lay typically 10% from the measured ones, and within 25% four times in five, though small ones can be far off."}, "notes": ["The gradients are for atoms at rest. Vzz is the tensor's principal value of largest size. A coupling is the size of eQVzz/h, for the isotope's tabulated quadrupole moment Q (Stone, IAEA, INDC(NDS)-0833, 2021). A site's number counts its element's sites in the structure's order."], "caution": "Some of these results are doubtful; see the notes after them.", "structure": {"cell": {"a": 4.039, "c": 7.524}, "sites": [["Ti", "2d", "1/3", "2/3", 0.2202], ["Ni", "2c", 0, 0, 0.3326], ["Ni", "2d", "1/3", "2/3", 0.89], ["Cu", "1a", 0, 0, 0], ["Cu", "2d", "1/3", "2/3", 0.5592]], "relaxed_in": "r²SCAN", "starting_structure": "a calculated one from the Alexandria database"}, "values": {"sites": {"Ti": {"Vzz_1e21_V_per_m2": 1.17, "asymmetry": 0.0, "isotope": "49Ti", "quadrupole_coupling_size_MHz": 7.01, "highest_NQR_line_MHz": 1.5}, "Ni1": {"Vzz_1e21_V_per_m2": -1.14, "asymmetry": 0.0, "isotope": "61Ni", "quadrupole_coupling_size_MHz": 4.48, "highest_NQR_line_MHz": 2.24}, "Ni2": {"Vzz_1e21_V_per_m2": -1.04, "asymmetry": 0.0, "isotope": "61Ni", "quadrupole_coupling_size_MHz": 4.08, "highest_NQR_line_MHz": 2.04}, "Cu1": {"Vzz_1e21_V_per_m2": -0.56, "asymmetry": 0.0, "Vzz_axis": "along c (towards a neighbouring Ni)", "isotope": "63Cu", "quadrupole_coupling_size_MHz": 3.0, "highest_NQR_line_MHz": 1.5}, "Cu2": {"Vzz_1e21_V_per_m2": 1.57, "asymmetry": 0.0, "Vzz_axis": "along c (along its bonds to Ni and Ti)", "isotope": "63Cu", "quadrupole_coupling_size_MHz": 8.38, "highest_NQR_line_MHz": 4.19}}}, "ground_state": {"method": "r²SCAN", "program": "our DFT code", "energy_above_hull_meV_per_atom": 81, "magnetic_order": "none"}, "notes_on_the_results": {"notes": ["By Löwdin's projections, Cu1's d orbitals hold 9.71 electrons, and dxy + dx²−y² − (dxz + dyz)/2 − dz² is 0.00, with z along the axis of Vzz; Cu2's d orbitals hold 9.72 electrons, and dxy + dx²−y² − (dxz + dyz)/2 − dz² is +0.02, with z along the axis of Vzz. These counts move charge from anions to cations, so they compare only between sites with like neighbours, and to about 0.03 electron. A positive imbalance makes Vzz more positive, but uneven p orbitals, which aren't counted, often outweigh it.", "The gradient at Ni1 and Ni2 is less sure than the known error says. In our repeats of gradients over 0.3 × 10²¹ V/m² that passed our other checks, our DFT code's and VASP's sizes differed by over a quarter at 17 of 48 sites of Ni and 12 of 44 of Ir, against 4% of all others.", "At Ti, Ni1 and Ni2, a coarser mesh of k-points may change the gradient by up to a quarter, or by 0.04 × 10²¹ V/m² where it is small."]}, "run_times": {"this_property": ["Our DFT code, r²SCAN single point with electric field gradients, 2 runs (9 atoms): 16 s (2,187 k-points) and 32 s (4,400 k-points) on 16 vCPUs (AMD EPYC).", "Our DFT code, r²SCAN single point (9 atoms, 1,029 k-points): 41 s on 4 vCPUs (AMD EPYC).", "Together these used 16 vCPU-minutes."]}}